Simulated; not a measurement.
{"material": "amorphous SiO₂/largely crystalline HfO₂ with an oxide layer of 50% Tm and 50% Y", "family": "dipole layers between amorphous silica and largely crystalline hafnia", "design": {"dopant": "Y", "codopant": "Tm", "share": 50}, "added_cations_1e14_per_cm2": {"Tm": 3.63, "Y": 3.63}, "method": "Learned potentials made this structure. NEP89 quenched the two films, and PET-MAD relaxed them, and then, with every mass set to 25 u, melted the middle of the stack at 5000 K, held it at 3200 K for 4.5 ps, cooled it to 1400 K in 9 ps and then to 100 K, and relaxed it. r²SCAN in our DFT code at 500 eV (PAW, Γ point, dipole correction) then relaxed it for up to 12 steps, towards 0.12 eV/Å. Atoms tagged 0 stayed where the potentials put them, and those tagged 2 moved as one body. The undoped stacks' and crystalline oxides' values were calculated beforehand in our DFT code, with the same PAW files. A threshold shift is the vacuum step of a blank, which is the same stack with a layer of HfO₂, less this stack's. The learned potential is poor for open 4f shells, so it melted Lu in place of Tm, and only the DFT relaxation tells the two apart. There Tm is trivalent, with its 4f electrons held in the core, so their levels are left out of the gap.", "check_against_measurements": "This method missed its check: for six elements, differences between mean shifts were 0.32 V off, where 0.25 was allowed and predicting no change gives 0.44. That supports a large change's direction, and not its size. The other quantities are unchecked. No measured shift was compared for Tm. Measured with Y alone, in other stacks: −0.14 V for 0.1 nm of its oxide, and −0.22 V for 0.7 nm (Zheng et al., IEEE Transactions on Electron Devices, 2022).", "limits": "There is no silicon channel, gate metal or fixed charge, and the layer was put at the interface by hand. The potentials have no explicit long-range electrostatics. PET-MAD's energies favour large dipoles more than r²SCAN's do, so it probably exaggerates differences between layers. The slab's free faces can set its gap. The melt's height is fixed by an assumed volume for each oxide, which the added thickness mostly repeats.", "note": "This is one small glass. Its step scatters from glass to glass by 0.6 to 1.2 V, depending on the layer, so only the mean of many is a prediction. A state's shares are as our DFT code divides it among the atoms, and another division would give other shares.", "caution": "Some of these results are doubtful; see the notes after them.", "zero_of_the_shifts": "The blank only adds HfO₂ to HfO₂, which should shift nothing, yet its vacuum step lies 0.26 ± 0.05 V from that of the stack with no layer, for an unknown cause. So the zero of these shifts is unsure by about that much, and those from the blank were mostly more negative than the measured ones.", "threshold_shift_of_all_cells_V": {"mean": -0.305, "standard_error": 0.077, "cells": 127, "mean_from_the_stack_with_no_layer": -0.043}, "r2SCAN": {"vacuum_step_hafnia_less_silica_eV": -0.205, "slab_gap_eV": 3.339, "highest_filled_state_shares": {"O": 0.95, "Si": 0.0, "Hf": 0.04, "Tm": 0.0, "Y": 0.0}, "lowest_empty_state_shares": {"O": 0.54, "Si": 0.46, "Hf": 0.0, "Tm": 0.0, "Y": 0.0}, "threshold_shift_V": -1.024, "largest_force_left_eV_per_angstrom": 0.073, "dopants": {"Tm": {"effective_coordination_number": 4.86, "oxygen_bond_angstrom": 2.202, "share_of_its_oxygens_on_Si": 0.47, "share_of_its_oxygens_on_Hf": 0.53}, "Y": {"effective_coordination_number": 6.33, "oxygen_bond_angstrom": 2.299, "share_of_its_oxygens_on_Si": 0.15, "share_of_its_oxygens_on_Hf": 0.85}}, "Si_O_Si_bridges": 42, "oxygens_on_one_Si": 11, "O_O_bonds": 0}, "structure_from_the_learned_potentials": {"cell_angstrom": [10.5, 10.5, 29.0], "elements": "O Si O O Si Si O O O O O Si O Si O Si O O Si O O O O Si Si O Si O Si O Si O O O Si Si O O Si O O O Si O Si O Si Si Si O O O Si Si O O O Si O O O O O O O Si O O O O O O O O O Hf Hf O O O O O O O O Hf O O O O O O O Hf O O O O O O Hf Hf O O O O Hf O Hf Hf O O O Hf Hf O O O O Hf O O O Hf O Hf O O O Hf Hf Hf O Hf O Hf O Hf Hf Hf Hf O O Hf O O O O O O Tm O Y Tm Tm O O O O Y Y Tm Y O", "tags": "10000011001001100010110110111100101010111001000100110000111000100000101021221112222212211222121221111221111112211112122111212222222222111122111111111111111111111111", "positions_angstrom": [[8.406, 9.481, 9.558], [5.124, 1.172, 6.154], [5.323, 3.706, 8.492], [8.865, 1.651, 5.857], [7.66, 2.62, 6.376], [10.136, 1.412, 6.827], [0.534, 8.588, 16.47], [6.309, 9.8, 11.12], [8.237, 4.099, 6.123], [4.528, 6.225, 8.498], [4.886, 1.007, 12.456], [8.641, 9.618, 7.984], [7.549, 8.554, 5.132], [6.286, 0.858, 11.605], [3.31, 2.901, 11.705], [0.167, 6.698, 8.518], [8.772, 8.165, 7.282], [3.753, 8.69, 8.959], [2.771, 9.908, 9.456], [9.89, 0.076, 7.705], [9.098, 5.368, 11.719], [7.409, 1.016, 12.722], [0.75, 8.021, 7.722], [2.105, 5.339, 14.804], [3.427, 1.287, 11.821], [2.434, 0.303, 8.018], [7.253, 8.713, 10.431], [8.02, 7.735, 11.442], [2.302, 3.716, 10.802], [3.212, 4.618, 9.864], [5.025, 7.752, 8.542], [9.002, 6.321, 5.313], [9.776, 3.353, 13.359], [10.246, 2.674, 7.855], [2.069, 0.318, 14.288], [6.013, 2.256, 8.689], [2.18, 0.908, 12.759], [3.163, 4.462, 7.094], [0.028, 2.796, 9.4], [2.308, 6.204, 13.474], [6.24, 1.8, 10.238], [3.552, 1.296, 5.774], [1.809, 5.321, 6.792], [3.461, 0.613, 10.346], [9.44, 5.14, 6.342], [1.423, 5.681, 8.345], [2.34, 0.419, 6.408], [9.432, 6.94, 11.474], [8.935, 7.883, 5.673], [7.305, 10.165, 7.259], [1.83, 9.147, 10.52], [10.326, 7.535, 12.643], [4.047, 4.688, 8.486], [1.264, 8.144, 6.172], [5.156, 1.198, 7.792], [0.493, 4.634, 6.072], [6.285, 7.802, 9.532], [9.977, 4.041, 11.975], [9.526, 3.099, 10.559], [9.471, 5.82, 7.819], [0.996, 1.225, 6.002], [10.416, 8.448, 5.269], [1.045, 4.4, 11.543], [2.024, 6.709, 5.926], [6.22, 2.295, 5.664], [6.49, 9.203, 6.211], [7.465, 2.416, 7.98], [5.609, 8.139, 7.066], [10.219, 7.024, 10.017], [2.268, 9.375, 5.885], [1.548, 2.649, 9.738], [5.518, 10.246, 5.476], [4.446, 5.097, 23.818], [5.74, 10.248, 18.137], [6.931, 10.346, 22.05], [8.406, 3.346, 23.437], [9.513, 6.717, 19.717], [3.097, 8.863, 19.697], [5.631, 8.633, 20.201], [1.681, 3.343, 22.052], [4.449, 8.595, 23.815], [6.928, 3.347, 22.055], [9.653, 3.355, 21.85], [4.449, 1.596, 23.815], [3.329, 0.895, 15.174], [5.816, 5.097, 22.345], [4.406, 10.348, 21.858], [3.306, 8.599, 17.015], [0.445, 3.078, 17.849], [1.681, 6.843, 22.054], [2.006, 1.591, 23.865], [9.701, 1.598, 23.804], [3.319, 0.603, 17.94], [0.568, 5.093, 22.337], [3.119, 3.406, 18.115], [7.26, 8.597, 23.866], [2.006, 5.091, 23.867], [5.458, 7.131, 18.082], [0.395, 8.551, 20.033], [5.621, 1.577, 20.251], [1.719, 1.7, 18.65], [0.571, 8.592, 22.334], [4.402, 6.848, 21.859], [5.761, 3.019, 18.021], [3.078, 1.698, 20.141], [8.408, 10.06, 17.798], [7.283, 1.548, 17.631], [8.308, 3.25, 17.524], [4.516, 7.088, 16.281], [0.571, 1.592, 22.334], [7.262, 1.595, 23.865], [0.133, 6.714, 18.011], [8.356, 8.565, 19.948], [9.556, 10.336, 19.683], [4.524, 3.191, 19.68], [2.006, 8.594, 23.865], [8.028, 7.229, 17.508], [6.93, 6.846, 22.055], [1.684, 10.344, 22.048], [4.324, 10.48, 19.734], [8.18, 5.277, 19.488], [5.864, 1.224, 15.96], [9.699, 5.098, 23.811], [9.963, 10.247, 16.232], [9.701, 8.594, 23.806], [8.407, 6.844, 23.438], [4.401, 3.351, 21.86], [9.654, 6.847, 21.849], [7.259, 5.096, 23.868], [3.152, 3.342, 23.444], [8.407, 10.344, 23.435], [5.818, 1.595, 22.343], [9.657, 10.347, 21.849], [3.153, 10.342, 23.441], [8.517, 1.328, 15.834], [4.267, 7.05, 19.789], [8.273, 1.405, 19.476], [4.394, 10.24, 16.421], [3.153, 6.842, 23.444], [5.819, 8.596, 22.343], [7.014, 8.619, 18.502], [0.349, 1.532, 20.198], [0.318, 5.131, 20.168], [1.579, 8.319, 18.259], [8.368, 5.168, 15.709], [0.558, 5.167, 15.475], [5.241, 5.165, 16.159], [0.71, 0.794, 15.054], [2.192, 9.231, 14.057], [5.098, 5.123, 20.095], [4.339, 3.169, 16.203], [2.788, 3.883, 14.992], [7.073, 5.112, 17.5], [7.227, 0.09, 14.586], [1.802, 8.029, 12.449], [5.486, 8.744, 15.501], [2.708, 6.216, 16.09], [8.731, 9.144, 15.106], [0.554, 0.005, 18.163], [1.525, 5.009, 17.73], [9.508, 7.035, 15.834], [9.542, 3.46, 15.511], [9.378, 3.37, 19.585], [2.647, 6.548, 18.797]]}, "structure_after_r2SCAN": {"cell_angstrom": [10.5, 10.5, 29.0], "elements": "O Si O O Si Si O O O O O Si O Si O Si O O Si O O O O Si Si O Si O Si O Si O O O Si Si O O Si O O O Si O Si O Si Si Si O O O Si Si O O O Si O O O O O O O Si O O O O O O O O O Hf Hf O O O O O O O O Hf O O O O O O O Hf O O O O O O Hf Hf O O O O Hf O Hf Hf O O O Hf Hf O O O O Hf O O O Hf O Hf O O O Hf Hf Hf O Hf O Hf O Hf Hf Hf Hf O O Hf O O O O O O Tm O Y Tm Tm O O O O Y Y Tm Y O", "tags": "10000011001001100010110110111100101010111001000100110000111000100000101021221112222212211222121221111221111112211112122111212222222222111122111111111111111111111111", "positions_angstrom": [[8.423, 9.444, 9.554], [5.124, 1.172, 6.154], [5.323, 3.706, 8.492], [8.865, 1.651, 5.857], [7.66, 2.62, 6.376], [10.136, 1.412, 6.827], [0.954, 8.762, 15.996], [6.359, 9.738, 11.138], [8.237, 4.099, 6.123], [4.528, 6.225, 8.498], [5.051, 1.023, 12.399], [8.641, 9.618, 7.984], [7.549, 8.554, 5.132], [6.418, 0.826, 11.515], [3.655, 2.963, 11.444], [0.167, 6.698, 8.518], [8.772, 8.165, 7.282], [3.753, 8.69, 8.959], [2.82, 9.956, 9.411], [9.89, 0.076, 7.705], [9.235, 5.348, 11.756], [7.668, 1.042, 12.447], [0.75, 8.021, 7.722], [2.506, 5.464, 14.361], [3.649, 1.362, 11.67], [2.434, 0.303, 8.018], [7.292, 8.652, 10.431], [8.084, 7.677, 11.43], [2.424, 3.723, 10.788], [3.176, 4.729, 9.827], [5.025, 7.752, 8.542], [9.002, 6.321, 5.313], [9.851, 3.193, 13.242], [10.246, 2.674, 7.855], [2.296, 0.606, 14.047], [6.013, 2.256, 8.689], [2.296, 1.179, 12.514], [3.163, 4.462, 7.094], [0.139, 2.811, 9.372], [2.627, 6.414, 13.065], [6.292, 1.769, 10.185], [3.552, 1.296, 5.774], [1.809, 5.321, 6.792], [3.659, 0.579, 10.257], [9.44, 5.14, 6.342], [1.423, 5.681, 8.345], [2.34, 0.419, 6.408], [9.517, 6.917, 11.506], [8.935, 7.883, 5.673], [7.305, 10.165, 7.259], [1.756, 9.322, 10.41], [10.412, 7.531, 12.68], [4.047, 4.688, 8.486], [1.264, 8.144, 6.172], [5.156, 1.198, 7.792], [0.493, 4.634, 6.072], [6.296, 7.779, 9.527], [10.085, 3.991, 11.94], [9.628, 3.15, 10.5], [9.471, 5.82, 7.819], [0.996, 1.225, 6.002], [10.416, 8.448, 5.269], [1.182, 4.318, 11.608], [2.024, 6.709, 5.926], [6.22, 2.295, 5.664], [6.49, 9.203, 6.211], [7.465, 2.416, 7.98], [5.609, 8.139, 7.066], [10.286, 7.025, 10.038], [2.268, 9.375, 5.885], [1.659, 2.663, 9.703], [5.518, 10.246, 5.476], [4.894, 5.27, 23.304], [6.105, 10.38, 17.635], [7.378, 10.518, 21.536], [8.853, 3.519, 22.923], [9.904, 6.894, 19.192], [3.53, 9.002, 19.216], [6.054, 8.795, 19.704], [2.129, 3.516, 21.537], [4.896, 8.768, 23.3], [7.376, 3.52, 21.54], [10.101, 3.527, 21.336], [4.897, 1.768, 23.3], [3.581, 1.191, 14.869], [6.264, 5.27, 21.83], [4.854, 10.521, 21.343], [3.73, 8.709, 16.526], [0.8, 3.225, 17.325], [2.129, 7.015, 21.539], [2.454, 1.764, 23.35], [10.148, 1.771, 23.289], [3.641, 0.662, 17.501], [1.015, 5.266, 21.822], [3.492, 3.538, 17.603], [7.708, 8.77, 23.351], [2.453, 5.263, 23.352], [5.889, 7.293, 17.559], [0.818, 8.71, 19.536], [6.044, 1.75, 19.695], [2.109, 1.859, 18.154], [1.018, 8.765, 21.82], [4.85, 7.021, 21.345], [6.111, 3.214, 17.513], [3.484, 1.864, 19.642], [8.78, 10.186, 17.41], [7.597, 1.704, 17.28], [8.634, 3.396, 17.172], [4.946, 7.239, 15.76], [1.019, 1.765, 21.819], [7.709, 1.768, 23.35], [0.577, 6.89, 17.51], [8.762, 8.726, 19.538], [9.963, 10.485, 19.236], [4.91, 3.359, 19.171], [2.454, 8.767, 23.351], [8.53, 7.362, 17.198], [7.378, 7.018, 21.541], [2.131, 10.516, 21.534], [4.715, 10.632, 19.249], [8.594, 5.425, 19.077], [6.155, 1.396, 15.532], [10.147, 5.271, 23.296], [10.284, 10.361, 15.888], [10.149, 8.767, 23.291], [8.854, 7.017, 22.924], [4.849, 3.524, 21.345], [10.101, 7.02, 21.335], [7.707, 5.268, 23.354], [3.599, 3.515, 22.929], [8.855, 10.517, 22.921], [6.266, 1.768, 21.829], [10.104, 10.519, 21.335], [3.601, 10.515, 22.927], [8.808, 1.417, 15.548], [4.703, 7.204, 19.281], [8.682, 1.548, 19.048], [4.715, 10.41, 15.96], [3.601, 7.015, 22.929], [6.267, 8.769, 21.828], [7.433, 8.767, 18.072], [0.772, 1.716, 19.7], [0.758, 5.288, 19.618], [2.004, 8.468, 17.778], [8.83, 5.299, 15.402], [0.993, 5.245, 15.035], [5.692, 5.353, 15.635], [0.96, 1.09, 14.815], [2.479, 9.522, 13.799], [5.53, 5.285, 19.56], [4.756, 3.327, 15.665], [3.26, 4.045, 14.366], [7.454, 5.291, 17.096], [7.524, 0.11, 14.313], [1.874, 8.23, 12.298], [5.885, 8.965, 14.99], [3.152, 6.308, 15.642], [9.09, 9.231, 14.758], [0.925, 0.158, 17.712], [1.916, 5.172, 17.323], [9.957, 7.136, 15.364], [9.956, 3.492, 15.354], [9.779, 3.533, 19.132], [3.082, 6.701, 18.32]]}, "notes_on_the_results": {"known_limit": "Where our DFT code holds a lanthanide's 4f shell in the core, it uses pslibrary's PAW files with an added f projector. That projector was set by agreement with VASP, so a repeat in VASP isn't wholly independent. "}, "run_times": ["melt and quench of 2 cells with the learned potential PET-MAD, 64 runs (164 atoms): 2,358 to 5,002 s each on 4 vCPUs (AMD EPYC, Intel Xeon).", "r²SCAN relaxation in our DFT code, 128 runs (164 atoms): 153 to 1,364 s each on 16 vCPUs (AMD EPYC, Intel Xeon).", "HSE06 single point in our DFT code, 4 runs (164 atoms): 832 to 1,126 s each on 16 vCPUs (AMD EPYC, Intel Xeon)."]}